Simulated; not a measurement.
{"formula": "Hf6CoZn5", "space_group": "Immm", "property": "Bader charges", "method": {"name": "r²SCAN, with Bader's analysis of the density", "program": "our DFT code", "known_error": "In our tests on over 100 crystals, our DFT code's and VASP's mean charges of an element differed by 0.01 e in the median, and by about 0.3 e at most, in perchlorates, where our DFT code's match a calculation with all the electrons."}, "notes": ["A Bader charge is not an oxidation state: in a salt it's usually smaller, and in an alloy it also counts how the atoms share the space.", "Our own script averages the atoms' charges, and gives any maximum of the density on a bond between two like atoms of a non-metal or metalloid to those atoms.", "Electrons between the atoms, as in an electride, count as an atom's unless the density has a maximum there.", "The values leave out spin–orbit coupling.", "The remaining notes are on the crystal's structure and ground state.", "r²SCAN puts the magnetic metals Cr, Fe and Co too low in energy beside many of their compounds, so one that has been made can seem unstable, most of all where that element is among its competing phases.", "r²SCAN can give a metal moments that are too large, or that the real one lacks, and can choose the wrong order."], "structure": {"cell": {"a": 4.623, "b": 6.529, "c": 13.841}, "sites": [["Hf", "4g", 0, 0.2436, 0], ["Hf", "8l", 0, 0.2536, 0.336], ["Co", "2b", 0, 0.5, 0.5], ["Zn", "2c", 0.5, 0.5, 0], ["Zn", "4i", 0, 0, 0.1687], ["Zn", "4j", 0.5, 0, 0.3334]], "relaxed_in": "r²SCAN", "starting_structure": "a calculated one from the Alexandria database"}, "values": {"mean_charges_e": {"Hf": 1.13, "Co": -1.29, "Zn": -1.09}, "mean_basin_volumes_Å3": {"Hf": 16.2, "Co": 18.6, "Zn": 18.6}}, "ground_state": {"method": "r²SCAN", "program": "our DFT code", "energy_above_hull_meV_per_atom": 23, "magnetic_order": "antiferromagnetic"}, "run_times": {"this_property": ["Our DFT code, r²SCAN single point with Bader charges (24 atoms, 240 k-points, spin-polarised): 3.1 min on 16 vCPUs (Intel Xeon)."]}}